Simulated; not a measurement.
{"formula": "Co3NiAs4", "space_group": "Pm", "property": "magnetic moments under pressure", "method": {"name": "r²SCAN, from cells of slightly less and more volume with the shape and atoms relaxed, at 0 K", "program": "dft", "known_error": "In our tests of r²SCAN on three strongly magnetic metals, the net moment's fall with pressure was within 12% of the measured one in two of them, but three times too small in YFe₂, and in 29 crystals whose d ln m/d ln V was 1 or more, another meta-GGA found no magnetic order in half, and typically differed by a factor of two in the rest."}, "notes": ["The remaining notes are on the crystal's structure and ground state.", "r²SCAN puts the magnetic metals Cr, Fe and Co too low in energy beside many of their compounds, so one that has been made can seem unstable, most of all where that element is among its competing phases.", "r²SCAN can give a metal moments that are too large, or that the real one lacks, and can choose the wrong order."], "caution": "The crystal's structure or ground state is in some doubt; see the notes after the results.", "values": {"log_moment_slope_with_log_volume": 2.31, "hydrostatic_bulk_modulus_GPa": 150}, "structure": {"cell": {"a": 5.153, "b": 3.519, "c": 5.966, "beta": 90.16}, "sites": [["Co", "1a", 0, 0, 0], ["Co", "1a", 0.4999, 0, 0.9277], ["Co", "1b", -0.001, 0.5, 0.4211], ["Ni", "1b", 0.4965, 0.5, 0.498], ["As", "1a", 0.2039, 0, 0.6284], ["As", "1a", 0.7124, 0, 0.2938], ["As", "1b", 0.2856, 0.5, 0.1218], ["As", "1b", 0.7917, 0.5, 0.798]], "relaxed_in": "r²SCAN", "starting_structure": "a guess, made by putting other elements into another crystal's structure, and relaxing or resizing it with learned potentials"}, "ground_state": {"method": "r²SCAN", "program": "dft", "energy_above_hull_meV_per_atom": 37, "magnetic_order": "ferromagnetic", "kind_of_order_is_decided_in_this_method": false}, "notes_on_the_results": {"notes": ["With 2% less and more volume (steps of 0.02 in ln V), and the shape and atoms relaxed, in the same magnetic order, the pressure changes by +3.14 and −2.84 GPa, which is a bulk modulus of 150 GPa. Each 1% of volume changes a by 0.25%, b by 0.33% and c by 0.42%, and the angles too.", "The integral of the spin density's size, which is 0.29 μB per atom, changes by −4.25% when squeezed and by +4.99% when stretched, so d ln m/d ln V is 2.31. The net moment changes by −0.058 and +0.062 μB per formula unit.", "The remaining notes are on the crystal's structure and ground state.", "The magnetic order is undecided, since the lowest states are too close to rank with confidence."]}, "run_times": {"this_property": ["r²SCAN relaxation in a fixed cell, 7 runs (8 atoms, 784 k-points, spin-polarised): from 34 s (2 steps) to 1.8 min (4 steps) on 16 vCPUs, summing to 8.6 min."]}}